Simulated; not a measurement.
{"formula": "PdPt2Ga2", "space_group": "R-3m", "property": "orbital make-up of the electronic states", "method": {"name": "r²SCAN, with Löwdin's projections of the states", "program": "our DFT code", "known_error": "In our tests on 61 crystals, our DFT code and VASP agreed within 0.05 eV on a centre and 1 point on a share nine times in ten, but another choice of orbitals often changes a share by 10 to 60% of itself, and typically moves a centre by 0.1 eV, or by 0.3 for an early metal's d and 0.7 for a metal's p."}, "notes": ["Our DFT code projects the states on free atoms' orbitals, made orthogonal by Löwdin's method, and our own script averages over energy, so counts and shares are approximate.", "A shell's centre is the mean energy of the middle 80% of its filled states, over all its element's atoms, and its marks are the means around their 10% and 90% points. Its count includes its share of the bonds, so a formally empty shell has one too.", "Energies are from the Fermi level, and states are counted down to −12 eV, or −17 for Ga 4s and Ga 4p. A shell may have gaps between its marks, so its centre is a mean and needn't be a level. Weight in a distant band can pull a mark far out, and the centre too.", "Densities of states are of both spins, and are converged to about 5%, except beside narrow peaks and in dips. Those at the Fermi level are averaged over about 0.1 eV, so beside a steep edge they take in its tail.", "The rest of the states lies in shells that aren't named, such as most elements' outer s, or in no orbital, as between the atoms. Most metals' empty p shells aren't projected on, so their neighbours' counts and shares take in part of that weight.", "These states are calculated without spin–orbit coupling, which would split Pt 5d."], "values": {"filled_shells": {"Pd 4d": {"electrons_per_atom": 9.3, "centre_eV": -3.43, "lower_mark_eV": -5.7, "upper_mark_eV": -1.6}, "Pt 5d": {"electrons_per_atom": 9.0, "centre_eV": -3.52, "lower_mark_eV": -5.7, "upper_mark_eV": -1.6}, "Ga 4s": {"electrons_per_atom": 1.1, "centre_eV": -7.51, "lower_mark_eV": -10.1, "upper_mark_eV": -2.0}, "Ga 4p": {"electrons_per_atom": 2.1, "centre_eV": -4.63, "lower_mark_eV": -8.4, "upper_mark_eV": -1.1}}, "states_at_the_fermi_level_per_eV_per_atom": 0.2, "mean_states_per_eV_per_atom_in_ranges_from_the_fermi_level": {"−1.5 to 0 eV": 0.45, "−0.3 to 0 eV": 0.21, "0 to 0.3 eV": 0.21, "0 to 1.5 eV": 0.29}, "shares_at_the_fermi_level_percent": {"Pt 5d": 34, "Ga 4p": 33, "Pd 4d": 16, "Ga 4s": 7, "the rest": 11}, "states_at_the_fermi_level_per_eV_per_atom_of_its_element": {"Pd 4d": 0.16, "Pt 5d": 0.17, "Ga 4s": 0.033, "Ga 4p": 0.16}}, "structure": {"cell": {"a": 4.222, "c": 14.505}, "sites": [["Pd", "3a", 0, 0, 0], ["Pt", "6c", 0, 0, 0.2188], ["Ga", "6c", 0, 0, 0.4013]], "relaxed_in": "r²SCAN", "starting_structure": "a calculated one from the Alexandria database"}, "ground_state": {"method": "r²SCAN", "program": "our DFT code", "energy_above_hull_meV_per_atom": 58, "magnetic_order": "none"}, "notes_on_the_results": {"notes": ["Within 1.5 eV of the Fermi level the density of states, per eV and atom and averaged over about 0.1 eV, is highest (1.02) at the lower end of that range. Within 1.5 eV of the Fermi level it is lowest (0.20) at the Fermi level."]}, "run_times": {"this_property": ["Our DFT code, r²SCAN single point with density of states (5 atoms, 10×10×10 k-mesh, 19×19×19 k-mesh for the density of states): 39 s on 16 vCPUs (Intel Xeon)."]}}